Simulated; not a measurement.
{"formula": "CrI2", "space_group": "C2/m", "property": "relaxed structure and formation energy", "method": {"name": "r²SCAN+U+rVV10 (U = 1 eV on Cr)", "program": "our DFT code", "known_error": "On oxides and halides with a U in our tests, it missed measured formation enthalpies by 0.03 eV per atom and volumes by 2% on average. Its competing phases and elements may have used any of our builds. Put on one zero, their energies agreed within 0.13 meV per atom in nine of ten, but about one magnetic run in fifty ended in another state."}, "notes": ["A learned potential took the relaxation's first steps, and DFT finished it. No distortion of lower symmetry was looked for, except any that an order of spins or orbitals brings, so the crystal may be unstable against one.", "The values with spin–orbit coupling rest on a further run, with no atom moved and the spins started along c. All the others leave it out. In our tests on six compounds, our DFT code and VASP differed by 0.01 eV per atom on average in the coupling's effect on the formation energy.", "The hull is built from a list of measured and predicted phases of these elements, in the same method. Most of those were relaxed by a learned potential and then loosely by DFT, which in a few left the potential's cell as it was.", "The energies of the metals with a U, and of O₂, F₂ and Cl₂, each have a shift that is fitted to measured formation enthalpies.", "The formation energy is relative to Cr's fitted energy and solid I₂.", "Its gap is called direct or indirect in the zone of the magnetic cell, which is twice as large as the crystal's primitive cell and folds its bands.", "In our tests on five chlorides and bromides, the gap in r²SCAN with a U was up to 1.5 eV too narrow.", "r²SCAN+U+rVV10 can choose the wrong magnetic order, or give one to a crystal that really has none."], "caution": "Some of these results are doubtful; see the notes after them.", "structure": {"cell": {"a": 7.546, "b": 3.946, "c": 7.519, "beta": 115.26}, "sites": [["Cr", "2a", 0, 0, 0], ["I", "4i", 0.2662, 0, 0.7567]], "relaxed_in": "r²SCAN+U+rVV10 (U = 1 eV on Cr)", "before_relaxation": {"source": "a calculated one from the Materials Project", "space_group": "C2/m", "cell": {"a": 7.871, "b": 3.947, "c": 8.096, "beta": 115.4}, "sites": [["Cr", "2a", 0, 0, 0], ["I", "4i", 0.2764, 0, 0.7767]]}}, "values": {"formation_energy_eV_per_atom": -0.569, "energy_above_hull_meV_per_atom": 0, "band_gap_eV": 1.14, "gap_is_direct": false, "least_direct_gap_eV": 1.25, "density_g_per_cm3": 5.02, "volume_Å3_per_atom": 33.75, "magnetic_order": "antiferromagnetic", "kind_of_order_is_decided_in_this_method": true, "net_moment_μB_per_formula_unit": 0.0, "formation_energy_with_spin_orbit_eV_per_atom": -0.553, "band_gap_with_spin_orbit_eV": 1.15, "dimensions_of_bonding": 2, "is_polar": false, "nearest_neighbours_Å": {"Cr–I": 2.76}, "neighbours": {"Cr": "6 I (4 at 2.76 and 2 at 3.24 Å) [CrI₆ octahedron, uneven bonds]", "I": "3 Cr (2 at 2.76 and 1 at 3.24 Å, the nearest two 91° apart)"}, "shortest_distances_of_other_pairs_Å": {"Cr–Cr": 3.95}, "lowest_mixture_of_other_formulas": [{"formula": "CrI3", "space_group": "P3_112", "share_of_atoms": 0.889, "formation_energy_eV_per_atom": -0.566, "structure_is_from": "the Materials Project"}, {"formula": "Cr", "share_of_atoms": 0.111}], "energy_above_that_mixture_meV_per_atom": -66}, "measured": ["Measured: density 5.196 g/cm³ (monoclinic).", "Measured: formation enthalpy -158.2 kJ/mol (monoclinic, 298 K).", "Measured: formation enthalpy -158.2 kJ/mol, or -0.5465 eV/atom (monoclinic, 298 K).", "Measured on CrI2 (Cmc21): volume 33.43 Å³/atom (diffraction)."], "notes_on_the_results": {"notes": ["Through its 6 I, Cr shares edges with 6 Cr.", "The strongest bonds, judged by their lengths, form layers, and the shortest contact between those is I–I at 4.22 Å.", "Another structure of this formula, one from the Materials Project in space group Cmc2_1, is level with the crystal, and has nearly the same volume.", "The lowest calculated mixture of competing phases rests on the fitted energy of Cr, with which that metal's compounds are usually off by 0.1 eV for each of its atoms, and seldom by over 0.3. Alloys and other metal-rich compounds of Cr are left out in r²SCAN+U+rVV10, and one of them might lower the mixture.", "Occupations of the d shells' natural orbitals, out of 1 for each spin, with U = 1 eV on Cr: Cr, majority 0.99 × 3, 0.98, 0.40 and minority 0.18, 0.08, 0.04, 0.03 × 2.", "The electrons with a U may settle in several states, and this is the lowest that a search found in this cell."]}, "run_times": {"relaxation_and_ground_state": ["Our DFT code, r²SCAN+U+rVV10 single point, 14 runs (spin-polarised): from 4 s (6 atoms, 24 k-points, light settings) to 40 s (3 atoms, 480 k-points) on 4 vCPUs, summing to 3.1 min.", "Our DFT code, r²SCAN+U+rVV10 single point, 5 runs (spin-polarised, light settings): from 7 s (6 atoms, 160 k-points) to 10 s (6 atoms, 144 k-points) on 16 vCPUs (AMD EPYC), summing to 41 s.", "Our DFT code, r²SCAN+U+rVV10 search for the lowest filling of the orbitals, 2 runs (spin-polarised, light settings): 6 s (6 atoms, 12 k-points) and 8 s (3 atoms, 24 k-points) on 4 vCPUs.", "Our DFT code, r²SCAN+U+rVV10 relaxation, 4 runs (spin-polarised): from 11 s (3 atoms, 100 k-points, 8 steps) to 39 s (6 atoms, 200 k-points, 6 steps) on 4 vCPUs, summing to 75 s.", "Our DFT code, r²SCAN+U+rVV10 single point with band energies, 3 runs (6 atoms, spin-polarised): from 7 s (30 k-points, bands at 14 k-points) to 71 s (200 k-points, bands at 47 k-points) on 4 vCPUs, summing to 2.1 min.", "Our DFT code, r²SCAN+U+rVV10+SOC single point with band energies (6 atoms, 30 k-points, bands at 14 k-points): 28 s on 16 vCPUs (AMD EPYC).", "Together these used 45 vCPU-minutes."]}}